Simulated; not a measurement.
{"series": "Monolayers with F on the site of an anion", "what_changes": "the host", "about": "These values are gathered from the members' own records, and the series may have further members that aren't given here. A pair of members is compared in the methods that have both. The methods disagree on it if two put it in opposite orders, each by more than any stated margin, and it's otherwise too close to tell if one is within that margin. Signs are counted likewise. A percentage is null where the mean size is within the margin. Agreement between methods doesn't show that they're right.", "quantities": [{"quantity": "the neutral defect's formation energy, with every element from its own phase, in eV", "methods_and_checks": ["Plane-wave DFT, of single defects or pairs in free-standing monolayers, in cells of 72 to 252 sites at Γ, with no spin–orbit coupling. Each charge's lowest shape and spin was searched for, and charged cells are corrected to a lone defect. HSE06, r²SCAN+rVV10 and rev-vdW-DF2 are relaxed on their own lattices. The screened hybrid, whose exact exchange follows the sheet's screening, is a single point on HSE06's structure. X_Y is X on a site of Y, v a vacancy, ad an adatom and i an interstitial. The levels missed their lab check, by about 15% of the gap against 12 that were measured on substrates, and ordered those no better than chance. HSE06's type of doping was right in 24 of 26 cases. No formation energy was checked against a measurement."], "members": [{"member": "F_S in MoS₂", "HSE06": -0.34, "r²SCAN+rVV10": -0.65, "rev-vdW-DF2": -0.4}, {"member": "F_S in WS₂", "HSE06": 0.09, "r²SCAN+rVV10": -0.24, "rev-vdW-DF2": -0.06}, {"member": "F_Se in WSe₂", "HSE06": -0.15, "r²SCAN+rVV10": -0.54, "rev-vdW-DF2": -0.41}, {"member": "F_Se in MoSe₂", "HSE06": -0.51, "r²SCAN+rVV10": -0.86, "rev-vdW-DF2": -0.67}, {"member": "F_Te in MoTe₂", "HSE06": -0.9, "r²SCAN+rVV10": -1.28, "rev-vdW-DF2": -1.07}, {"member": "F_N in h-BN", "note": "The defect bends or strains the whole cell, so its energies depend on the cell's size, and a substrate would change them.", "HSE06": 2.18, "r²SCAN+rVV10": 2.13, "rev-vdW-DF2": 2.07}, {"member": "F_Se in InSe", "HSE06": -0.91, "r²SCAN+rVV10": -1.18, "rev-vdW-DF2": -1.45}, {"member": "F_S in HfS₂", "note": "A carrier spreads over the cell, so this value depends on the cell's size. In r²SCAN+rVV10 it moves by +0.09 eV from Γ to the zone's boundary.", "HSE06": -1.66, "r²SCAN+rVV10": -2.0, "rev-vdW-DF2": -2.1}, {"member": "F_S in ZrS₂", "note": "A carrier spreads over the cell, so this value depends on the cell's size. In r²SCAN+rVV10 it moves by +0.09 eV from Γ to the zone's boundary.", "HSE06": -1.96, "r²SCAN+rVV10": -2.29, "rev-vdW-DF2": -2.36}, {"member": "F_Se in HfSe₂", "note": "A carrier spreads over the cell, so this value depends on the cell's size. In r²SCAN+rVV10 it moves by +0.13 eV from Γ to the zone's boundary. At the charge 0, r²SCAN+rVV10 has another shape or spin than HSE06, and rev-vdW-DF2 starts from that.", "HSE06": -1.9, "r²SCAN+rVV10": -2.25, "rev-vdW-DF2": -2.43}, {"member": "F_Se in ZrSe₂", "note": "A carrier spreads over the cell, so this value depends on the cell's size. In r²SCAN+rVV10 it moves by +0.14 eV from Γ to the zone's boundary.", "HSE06": -2.18, "r²SCAN+rVV10": -2.55, "rev-vdW-DF2": -2.7}, {"member": "F_Se in PtSe₂"}, {"member": "F_S in PtS₂", "HSE06": -0.55, "r²SCAN+rVV10": -0.8, "rev-vdW-DF2": -0.66}, {"member": "F_S in SnS₂", "note": "The defect overlaps its images, so this value depends on the cell's size. In r²SCAN+rVV10 it moves by +0.18 eV from Γ to the zone's boundary. In r²SCAN+rVV10 and rev-vdW-DF2 a carrier spreads over the cell, unlike in HSE06. At the charge 0, r²SCAN+rVV10 has another shape or spin than HSE06, and rev-vdW-DF2 starts from that.", "HSE06": -1.71, "r²SCAN+rVV10": -2.02, "rev-vdW-DF2": -2.2}, {"member": "F_Se in SnSe₂", "note": "A carrier spreads over the cell, so this value depends on the cell's size. In r²SCAN+rVV10 it moves by +0.21 eV from Γ to the zone's boundary.", "HSE06": -2.17, "r²SCAN+rVV10": -2.47, "rev-vdW-DF2": -2.66}, {"member": "F_Se in PdSe₂", "HSE06": -0.46, "r²SCAN+rVV10": -0.88, "rev-vdW-DF2": -0.8}, {"member": "F_Se in GaSe", "HSE06": -0.64, "r²SCAN+rVV10": -0.89, "rev-vdW-DF2": -1.04}, {"member": "F_S in GaS", "HSE06": -0.49, "r²SCAN+rVV10": -0.67, "rev-vdW-DF2": -0.76}, {"member": "F_Te in GaTe", "HSE06": -1.09, "r²SCAN+rVV10": -1.38, "rev-vdW-DF2": -1.52}, {"member": "F_N in MoSi₂N₄", "HSE06": 1.04, "r²SCAN+rVV10": 1.08}, {"member": "F_N(inner) in MoSi₂N₄", "note": "At the charge 0 the same atoms were 0.5 eV lower as another defect, in HSE06, which isn't counted.", "HSE06": 1.25, "r²SCAN+rVV10": 1.02, "rev-vdW-DF2": 0.87}, {"member": "F_N in WSi₂N₄", "HSE06": 1.07, "r²SCAN+rVV10": 1.12, "rev-vdW-DF2": 0.84}, {"member": "F_N(inner) in WSi₂N₄", "HSE06": 1.52, "r²SCAN+rVV10": 1.3, "rev-vdW-DF2": 1.14}, {"member": "F_O in SnO", "HSE06": 0.29, "r²SCAN+rVV10": 0.31, "rev-vdW-DF2": 0.29}, {"member": "F_S in SnS", "note": "In rev-vdW-DF2 a carrier spreads over the cell, unlike in HSE06.", "HSE06": -1.22, "r²SCAN+rVV10": -1.43, "rev-vdW-DF2": -1.48}, {"member": "F_Se in SnSe", "note": "In rev-vdW-DF2 a carrier spreads over the cell, unlike in HSE06. At the charge 0, r²SCAN+rVV10 has another shape or spin than HSE06, and rev-vdW-DF2 starts from that.", "HSE06": -1.24, "r²SCAN+rVV10": -1.52, "rev-vdW-DF2": -1.67}, {"member": "F_S in GeS", "note": "At the charge 0, r²SCAN+rVV10 has another shape or spin than HSE06, and rev-vdW-DF2 starts from that.", "HSE06": -1.14, "r²SCAN+rVV10": -1.26, "rev-vdW-DF2": -1.21}, {"member": "F_Se in GeSe", "note": "At the charge 0, r²SCAN+rVV10 has another shape or spin than HSE06, and rev-vdW-DF2 starts from that.", "HSE06": -1.21, "r²SCAN+rVV10": -1.44, "rev-vdW-DF2": -1.25}, {"member": "F_S in MoSSe", "HSE06": -0.24, "r²SCAN+rVV10": -0.52, "rev-vdW-DF2": -0.28}, {"member": "F_Se in MoSSe", "HSE06": -0.71, "r²SCAN+rVV10": -1.07, "rev-vdW-DF2": -0.88}, {"member": "F_S in WSSe", "HSE06": 0.23, "r²SCAN+rVV10": -0.09, "rev-vdW-DF2": 0.08}, {"member": "F_Se in WSSe", "HSE06": -0.37, "r²SCAN+rVV10": -0.78, "rev-vdW-DF2": -0.63}, {"member": "F_Te in WTe₂", "HSE06": -0.62, "r²SCAN+rVV10": -1.04, "rev-vdW-DF2": -0.88}, {"member": "F_S in PdS₂", "HSE06": -0.36, "r²SCAN+rVV10": -0.75, "rev-vdW-DF2": -0.62}, {"member": "F_Cl in ZrNCl", "HSE06": -1.93, "r²SCAN+rVV10": -1.81, "rev-vdW-DF2": -1.77}, {"member": "F_N in ZrNCl", "note": "A carrier spreads over the cell, so this value depends on the cell's size. In r²SCAN+rVV10 it moves by +0.51 eV from Γ to the zone's boundary.", "HSE06": -0.86, "r²SCAN+rVV10": -1.16, "rev-vdW-DF2": -1.2}, {"member": "F_S in TiS₃", "note": "The defect overlaps its images, so this value depends on the cell's size. In r²SCAN+rVV10 it moves by +0.28 eV from Γ to the zone's boundary. In r²SCAN+rVV10 and rev-vdW-DF2 a carrier spreads over the cell, unlike in HSE06. At the charge 0, r²SCAN+rVV10 has another shape or spin than HSE06, and rev-vdW-DF2 starts from that.", "HSE06": -1.41, "r²SCAN+rVV10": -1.9, "rev-vdW-DF2": -2.0}, {"member": "F_S(inner) in TiS₃", "note": "A carrier spreads over the cell, so this value depends on the cell's size. In r²SCAN+rVV10 it moves by +0.27 eV from Γ to the zone's boundary.", "HSE06": -2.16, "r²SCAN+rVV10": -2.55, "rev-vdW-DF2": -2.4}, {"member": "F_Cl in BiOCl", "HSE06": -1.44, "r²SCAN+rVV10": -1.35, "rev-vdW-DF2": -1.33}, {"member": "F_O in BiOCl", "note": "A carrier spreads over the cell, so this value depends on the cell's size. In r²SCAN+rVV10 it moves by +0.58 eV from Γ to the zone's boundary.", "HSE06": 0.42, "r²SCAN+rVV10": 0.39, "rev-vdW-DF2": 0.18}]}, {"quantity": "the (+1/0) level, in eV above the middle of each method's own gap", "methods_and_checks": ["Plane-wave DFT, of single defects or pairs in free-standing monolayers, in cells of 72 to 252 sites at Γ, with no spin–orbit coupling. Each charge's lowest shape and spin was searched for, and charged cells are corrected to a lone defect. HSE06, r²SCAN+rVV10 and rev-vdW-DF2 are relaxed on their own lattices. The screened hybrid, whose exact exchange follows the sheet's screening, is a single point on HSE06's structure. X_Y is X on a site of Y, v a vacancy, ad an adatom and i an interstitial. The levels missed their lab check, by about 15% of the gap against 12 that were measured on substrates, and ordered those no better than chance. HSE06's type of doping was right in 24 of 26 cases. No formation energy was checked against a measurement."], "members": [{"member": "F_S in MoS₂", "note": "HSE06's gap is 2.22 eV.", "HSE06": 0.0, "screened hybrid": 0.07, "r²SCAN+rVV10": 0.05, "rev-vdW-DF2": 0.07}, {"member": "F_S in WS₂", "note": "HSE06's gap is 2.36 eV.", "HSE06": -0.05, "screened hybrid": 0.0, "r²SCAN+rVV10": 0.0, "rev-vdW-DF2": -0.02}, {"member": "F_Se in WSe₂", "note": "HSE06's gap is 2.08 eV.", "HSE06": -0.14, "screened hybrid": -0.08, "r²SCAN+rVV10": -0.07, "rev-vdW-DF2": -0.07}, {"member": "F_Se in MoSe₂", "note": "HSE06's gap is 1.98 eV.", "HSE06": -0.1, "screened hybrid": -0.02, "r²SCAN+rVV10": -0.01, "rev-vdW-DF2": 0.02}, {"member": "F_Te in MoTe₂", "note": "HSE06's gap is 1.57 eV.", "HSE06": -0.14, "screened hybrid": -0.04, "r²SCAN+rVV10": -0.05, "rev-vdW-DF2": 0.04}, {"member": "F_N in h-BN", "note": "HSE06's gap is 5.67 eV.", "HSE06": -2.87, "screened hybrid": -2.55, "r²SCAN+rVV10": -2.97, "rev-vdW-DF2": -2.85}, {"member": "F_Se in InSe", "note": "HSE06's gap is 2.27 eV.", "HSE06": 0.37, "screened hybrid": 0.31, "r²SCAN+rVV10": 0.27, "rev-vdW-DF2": 0.25}, {"member": "F_S in HfS₂", "note": "HSE06's gap is 2.18 eV. A carrier spreads over the cell, so this is a shallow, band-like level whose depth is mostly set by the cell's size, above all in the screened hybrid. In r²SCAN+rVV10 it moves by +0.05 eV from Γ to the zone's boundary.", "HSE06": 0.85, "screened hybrid": 0.88, "r²SCAN+rVV10": 0.61, "rev-vdW-DF2": 0.41}, {"member": "F_S in ZrS₂", "note": "HSE06's gap is 2.05 eV. A carrier spreads over the cell, so this is a shallow, band-like level whose depth is mostly set by the cell's size, above all in the screened hybrid. In r²SCAN+rVV10 it moves by +0.05 eV from Γ to the zone's boundary.", "r²SCAN+rVV10": 0.59, "rev-vdW-DF2": 0.4}, {"member": "F_Se in HfSe₂", "note": "HSE06's gap is 1.36 eV. A carrier spreads over the cell, so this is a shallow, band-like level whose depth is mostly set by the cell's size, above all in the screened hybrid. In r²SCAN+rVV10 it moves by +0.05 eV from Γ to the zone's boundary. At the charge +1, r²SCAN+rVV10 has another shape or spin than HSE06, and rev-vdW-DF2 starts from that. At the charge 0, r²SCAN+rVV10 has another shape or spin than HSE06, and rev-vdW-DF2 starts from that.", "HSE06": 0.48, "screened hybrid": 0.49, "r²SCAN+rVV10": 0.31, "rev-vdW-DF2": 0.12}, {"member": "F_Se in ZrSe₂", "note": "HSE06's gap is 1.21 eV. A carrier spreads over the cell, so this is a shallow, band-like level whose depth is mostly set by the cell's size, above all in the screened hybrid. In r²SCAN+rVV10 it moves by +0.06 eV from Γ to the zone's boundary.", "HSE06": 0.43, "screened hybrid": 0.41, "r²SCAN+rVV10": 0.28, "rev-vdW-DF2": 0.1}, {"member": "F_Se in PtSe₂", "note": "HSE06's gap is 1.98 eV.", "HSE06": -0.25, "screened hybrid": -0.19, "r²SCAN+rVV10": -0.2, "rev-vdW-DF2": -0.18}, {"member": "F_S in PtS₂", "note": "HSE06's gap is 2.69 eV.", "HSE06": -0.17, "screened hybrid": -0.16, "r²SCAN+rVV10": -0.15, "rev-vdW-DF2": -0.15}, {"member": "F_S in SnS₂", "note": "HSE06's gap is 2.52 eV. The defect overlaps its images, so this value depends on the cell's size. In r²SCAN+rVV10 it moves by +0.17 eV from Γ to the zone's boundary. In r²SCAN+rVV10, rev-vdW-DF2 and r²SCAN+rVV10 with spin–orbit coupling a carrier spreads over the cell, unlike in HSE06. At the charge 0, r²SCAN+rVV10 has another shape or spin than HSE06, and rev-vdW-DF2 starts from that.", "HSE06": 0.8, "screened hybrid": 0.79, "r²SCAN+rVV10": 0.57, "rev-vdW-DF2": 0.35}, {"member": "F_Se in SnSe₂", "note": "HSE06's gap is 1.52 eV. A carrier spreads over the cell, so this is a shallow, band-like level whose depth is mostly set by the cell's size, above all in the screened hybrid. In r²SCAN+rVV10 it moves by +0.18 eV from Γ to the zone's boundary.", "HSE06": 0.39, "screened hybrid": 0.42, "r²SCAN+rVV10": 0.21, "rev-vdW-DF2": 0.03}, {"member": "F_Se in PdSe₂", "note": "HSE06's gap is 2.21 eV. At the charge +1 the carrier is lower when spread over the cell in r²SCAN+rVV10, where a higher state that holds it is counted.", "HSE06": -1.23, "screened hybrid": -1.33, "r²SCAN+rVV10": -1.31, "rev-vdW-DF2": -1.08}, {"member": "F_Se in GaSe", "note": "HSE06's gap is 2.85 eV.", "HSE06": 0.11, "screened hybrid": 0.01, "r²SCAN+rVV10": -0.08, "rev-vdW-DF2": 0.13}, {"member": "F_S in GaS", "note": "HSE06's gap is 3.24 eV. At the charge +1, r²SCAN+rVV10 has another shape or spin than HSE06, and rev-vdW-DF2 starts from that.", "HSE06": 0.18, "screened hybrid": 0.1, "r²SCAN+rVV10": 0.07, "rev-vdW-DF2": 0.1}, {"member": "F_Te in GaTe", "note": "HSE06's gap is 2.17 eV.", "HSE06": 0.03, "screened hybrid": -0.07, "r²SCAN+rVV10": -0.11, "rev-vdW-DF2": -0.02}, {"member": "F_N in MoSi₂N₄", "note": "No such level was found in or near the gap."}, {"member": "F_N(inner) in MoSi₂N₄", "note": "HSE06's gap is 2.28 eV. At the charge 0 the same atoms were 0.5 eV lower as another defect, in HSE06, which isn't counted.", "HSE06": 0.08, "screened hybrid": 0.15, "r²SCAN+rVV10": 0.01, "rev-vdW-DF2": -0.32}, {"member": "F_N in WSi₂N₄", "note": "No such level was found in or near the gap."}, {"member": "F_N(inner) in WSi₂N₄", "note": "HSE06's gap is 2.64 eV.", "HSE06": -0.42, "screened hybrid": -0.29, "r²SCAN+rVV10": -0.42, "rev-vdW-DF2": -0.71}, {"member": "F_O in SnO", "note": "HSE06's gap is 3.99 eV.", "HSE06": 0.37, "screened hybrid": 0.44, "r²SCAN+rVV10": 0.21, "rev-vdW-DF2": 0.28}, {"member": "F_S in SnS", "note": "HSE06's gap is 2.23 eV. In rev-vdW-DF2 a carrier spreads over the cell, unlike in HSE06. In HSE06 the charge 0 is never the lowest (negative U).", "HSE06": 0.57, "r²SCAN+rVV10": 0.42, "rev-vdW-DF2": 0.43}, {"member": "F_Se in SnSe", "note": "HSE06's gap is 1.60 eV. In rev-vdW-DF2 a carrier spreads over the cell, unlike in HSE06. At the charge 0, r²SCAN+rVV10 has another shape or spin than HSE06, and rev-vdW-DF2 starts from that. In HSE06 the charge 0 is never the lowest (negative U).", "HSE06": 0.44, "screened hybrid": 0.38, "r²SCAN+rVV10": 0.33, "rev-vdW-DF2": 0.25}, {"member": "F_S in GeS", "note": "HSE06's gap is 2.46 eV. At the charge 0, r²SCAN+rVV10 has another shape or spin than HSE06, and rev-vdW-DF2 starts from that.", "HSE06": -0.14, "screened hybrid": -0.22, "r²SCAN+rVV10": -0.22, "rev-vdW-DF2": 0.11}, {"member": "F_Se in GeSe", "note": "HSE06's gap is 1.91 eV. At the charge 0, r²SCAN+rVV10 has another shape or spin than HSE06, and rev-vdW-DF2 starts from that.", "HSE06": -0.13, "screened hybrid": -0.25, "r²SCAN+rVV10": -0.26, "rev-vdW-DF2": 0.15}, {"member": "F_S in MoSSe", "note": "HSE06's gap is 2.10 eV.", "HSE06": 0.03, "screened hybrid": 0.11, "r²SCAN+rVV10": 0.1, "rev-vdW-DF2": 0.13}, {"member": "F_Se in MoSSe", "note": "HSE06's gap is 2.10 eV.", "HSE06": -0.09, "screened hybrid": -0.02, "r²SCAN+rVV10": -0.03, "rev-vdW-DF2": 0.0}, {"member": "F_S in WSSe", "note": "HSE06's gap is 2.24 eV.", "HSE06": -0.02, "screened hybrid": 0.03, "r²SCAN+rVV10": 0.04, "rev-vdW-DF2": 0.03}, {"member": "F_Se in WSSe", "note": "HSE06's gap is 2.24 eV.", "HSE06": -0.13, "screened hybrid": -0.07, "r²SCAN+rVV10": -0.07, "rev-vdW-DF2": -0.08}, {"member": "F_Te in WTe₂", "note": "HSE06's gap is 1.53 eV.", "HSE06": -0.17, "screened hybrid": -0.09, "r²SCAN+rVV10": -0.09, "rev-vdW-DF2": -0.02}, {"member": "F_S in PdS₂", "note": "HSE06's gap is 2.19 eV.", "HSE06": -1.42, "screened hybrid": -1.51, "rev-vdW-DF2": -1.14}, {"member": "F_Cl in ZrNCl", "note": "No such level was found in or near the gap, though a (+2/0) level was."}, {"member": "F_N in ZrNCl", "note": "HSE06's gap is 2.89 eV. A carrier spreads over the cell, so this is a shallow, band-like level whose depth is mostly set by the cell's size, above all in the screened hybrid. In r²SCAN+rVV10 it moves by +0.28 eV from Γ to the zone's boundary.", "HSE06": 1.0, "screened hybrid": 1.07, "r²SCAN+rVV10": 0.71, "rev-vdW-DF2": 0.57}, {"member": "F_S in TiS₃", "note": "HSE06's gap is 1.09 eV. The defect overlaps its images, so this value depends on the cell's size. In r²SCAN+rVV10 it moves by +0.21 eV from Γ to the zone's boundary. In r²SCAN+rVV10, rev-vdW-DF2 and r²SCAN+rVV10 with spin–orbit coupling a carrier spreads over the cell, unlike in HSE06. At the charge 0, r²SCAN+rVV10 has another shape or spin than HSE06, and rev-vdW-DF2 starts from that. In HSE06 the charge 0 is never the lowest (negative U).", "HSE06": 0.1, "screened hybrid": 0.09, "r²SCAN+rVV10": -0.2, "rev-vdW-DF2": -0.41}, {"member": "F_S(inner) in TiS₃", "note": "HSE06's gap is 1.09 eV. A carrier spreads over the cell, so this is a shallow, band-like level whose depth is mostly set by the cell's size, above all in the screened hybrid. In r²SCAN+rVV10 it moves by +0.23 eV from Γ to the zone's boundary.", "HSE06": 0.23, "screened hybrid": 0.13, "r²SCAN+rVV10": -0.02, "rev-vdW-DF2": -0.12}, {"member": "F_Cl in BiOCl", "note": "HSE06's gap is 3.77 eV. In HSE06 and the screened hybrid the perfect sheet's own level for trapped holes is deeper than this one or within 0.2 eV of it, so in this step the defect holds them little better, if at all. In HSE06 the charge +1 is never the lowest (negative U).", "HSE06": -2.36, "screened hybrid": -2.42}, {"member": "F_O in BiOCl", "note": "HSE06's gap is 3.77 eV. A carrier spreads over the cell, so this is a shallow, band-like level whose depth is mostly set by the cell's size, above all in the screened hybrid. In r²SCAN+rVV10 it moves by +0.58 eV from Γ to the zone's boundary. In the screened hybrid the charge 0 is never the lowest (negative U).", "HSE06": 1.72, "screened hybrid": 1.86, "r²SCAN+rVV10": 1.47, "rev-vdW-DF2": 1.25}]}, {"quantity": "the (0/-1) level, in eV above the middle of each method's own gap", "methods_and_checks": ["Plane-wave DFT, of single defects or pairs in free-standing monolayers, in cells of 72 to 252 sites at Γ, with no spin–orbit coupling. Each charge's lowest shape and spin was searched for, and charged cells are corrected to a lone defect. HSE06, r²SCAN+rVV10 and rev-vdW-DF2 are relaxed on their own lattices. The screened hybrid, whose exact exchange follows the sheet's screening, is a single point on HSE06's structure. X_Y is X on a site of Y, v a vacancy, ad an adatom and i an interstitial. The levels missed their lab check, by about 15% of the gap against 12 that were measured on substrates, and ordered those no better than chance. HSE06's type of doping was right in 24 of 26 cases. No formation energy was checked against a measurement."], "members": [{"member": "F_S in MoS₂", "note": "HSE06's gap is 2.22 eV.", "HSE06": 1.15, "screened hybrid": 1.18, "r²SCAN+rVV10": 1.14, "rev-vdW-DF2": 1.14}, {"member": "F_S in WS₂", "note": "HSE06's gap is 2.36 eV.", "HSE06": 1.09, "screened hybrid": 1.1, "r²SCAN+rVV10": 1.05}, {"member": "F_Se in WSe₂", "note": "HSE06's gap is 2.08 eV.", "HSE06": 0.94, "screened hybrid": 0.93, "r²SCAN+rVV10": 0.87, "rev-vdW-DF2": 0.62}, {"member": "F_Se in MoSe₂", "note": "HSE06's gap is 1.98 eV.", "HSE06": 0.92, "screened hybrid": 0.99, "r²SCAN+rVV10": 0.97, "rev-vdW-DF2": 0.99}, {"member": "F_Te in MoTe₂", "note": "HSE06's gap is 1.57 eV. In HSE06 and the screened hybrid the perfect sheet's own level for trapped electrons is deeper than this one or within 0.2 eV of it, so in this step the defect holds them little better, if at all.", "HSE06": 0.65, "screened hybrid": 0.75, "r²SCAN+rVV10": 0.72}, {"member": "F_N in h-BN", "note": "HSE06's gap is 5.67 eV.", "HSE06": 2.64, "screened hybrid": 2.87, "r²SCAN+rVV10": 2.23, "rev-vdW-DF2": 2.32}, {"member": "F_Se in InSe", "note": "HSE06's gap is 2.27 eV.", "HSE06": 0.7, "screened hybrid": 0.7, "r²SCAN+rVV10": 0.58, "rev-vdW-DF2": 0.75}, {"member": "F_S in HfS₂", "note": "No such level was found in or near the gap."}, {"member": "F_S in ZrS₂", "note": "No such level was found in or near the gap."}, {"member": "F_Se in HfSe₂", "note": "No such level was found in or near the gap."}, {"member": "F_Se in ZrSe₂", "note": "No such level was found in or near the gap."}, {"member": "F_Se in PtSe₂", "note": "HSE06's gap is 1.98 eV.", "HSE06": 0.71, "screened hybrid": 0.78, "r²SCAN+rVV10": 0.77, "rev-vdW-DF2": 0.68}, {"member": "F_S in PtS₂", "note": "HSE06's gap is 2.69 eV.", "HSE06": 0.93, "screened hybrid": 0.95, "r²SCAN+rVV10": 0.95, "rev-vdW-DF2": 0.86}, {"member": "F_S in SnS₂", "note": "HSE06's gap is 2.52 eV. In r²SCAN+rVV10 and r²SCAN+rVV10 with spin–orbit coupling a carrier spreads over the cell, unlike in HSE06. At the charge 0, r²SCAN+rVV10 has another shape or spin than HSE06, and rev-vdW-DF2 starts from that.", "HSE06": 1.15, "screened hybrid": 1.18, "r²SCAN+rVV10": 1.24}, {"member": "F_Se in SnSe₂", "note": "HSE06's gap is 1.52 eV. A carrier spreads over the cell at one of the two charges, so this value depends on the cell's size.", "HSE06": 1.0, "screened hybrid": 0.98}, {"member": "F_Se in PdSe₂", "note": "HSE06's gap is 2.21 eV.", "HSE06": 0.62, "screened hybrid": 0.6, "rev-vdW-DF2": 0.43}, {"member": "F_Se in GaSe", "note": "HSE06's gap is 2.85 eV.", "HSE06": 0.48, "screened hybrid": 0.49, "r²SCAN+rVV10": 0.35, "rev-vdW-DF2": 0.49}, {"member": "F_S in GaS", "note": "HSE06's gap is 3.24 eV.", "HSE06": 0.66, "screened hybrid": 0.68, "r²SCAN+rVV10": 0.56, "rev-vdW-DF2": 0.48}, {"member": "F_Te in GaTe", "note": "HSE06's gap is 2.17 eV.", "HSE06": 0.27, "screened hybrid": 0.26, "r²SCAN+rVV10": 0.23, "rev-vdW-DF2": 0.28}, {"member": "F_N in MoSi₂N₄", "note": "HSE06's gap is 2.28 eV.", "HSE06": 1.07, "screened hybrid": 0.98, "r²SCAN+rVV10": 0.86, "rev-vdW-DF2": 0.86}, {"member": "F_N(inner) in MoSi₂N₄", "note": "HSE06's gap is 2.28 eV. At the charge -1, r²SCAN+rVV10 has another shape or spin than HSE06, and rev-vdW-DF2 starts from that. At the charge 0 the same atoms were 0.5 eV lower as another defect, in HSE06, which isn't counted.", "HSE06": 1.04, "screened hybrid": 1.06, "r²SCAN+rVV10": 1.08, "rev-vdW-DF2": 1.07}, {"member": "F_N in WSi₂N₄", "note": "HSE06's gap is 2.64 eV.", "HSE06": 0.62, "screened hybrid": 0.59, "r²SCAN+rVV10": 0.46}, {"member": "F_N(inner) in WSi₂N₄", "note": "HSE06's gap is 2.64 eV.", "HSE06": 1.08, "screened hybrid": 1.12, "r²SCAN+rVV10": 1.06, "rev-vdW-DF2": 1.02}, {"member": "F_O in SnO", "note": "HSE06's gap is 3.99 eV.", "HSE06": 0.98, "screened hybrid": 1.1, "r²SCAN+rVV10": 1.01, "rev-vdW-DF2": 0.97}, {"member": "F_S in SnS", "note": "HSE06's gap is 2.23 eV. In rev-vdW-DF2 a carrier spreads over the cell, unlike in HSE06. In HSE06 the charge 0 is never the lowest (negative U).", "HSE06": 0.35, "screened hybrid": 0.4, "r²SCAN+rVV10": 0.32, "rev-vdW-DF2": 0.58}, {"member": "F_Se in SnSe", "note": "HSE06's gap is 1.60 eV. In rev-vdW-DF2 a carrier spreads over the cell, unlike in HSE06. At the charge 0, r²SCAN+rVV10 has another shape or spin than HSE06, and rev-vdW-DF2 starts from that. In HSE06 the charge 0 is never the lowest (negative U).", "HSE06": 0.18, "screened hybrid": 0.16, "r²SCAN+rVV10": 0.16, "rev-vdW-DF2": 0.24}, {"member": "F_S in GeS", "note": "HSE06's gap is 2.46 eV. At the charge 0, r²SCAN+rVV10 has another shape or spin than HSE06, and rev-vdW-DF2 starts from that. At the charge -1 the same atoms were 0.2 eV lower as another defect, in r²SCAN+rVV10's rough search, which isn't counted.", "HSE06": 0.36, "screened hybrid": 0.35, "r²SCAN+rVV10": 0.29, "rev-vdW-DF2": 0.25}, {"member": "F_Se in GeSe", "note": "HSE06's gap is 1.91 eV. At the charge 0, r²SCAN+rVV10 has another shape or spin than HSE06, and rev-vdW-DF2 starts from that. At the charge -1 the same atoms were 0.2 eV lower as another defect, in r²SCAN+rVV10's rough search, which isn't counted.", "HSE06": -0.07, "screened hybrid": -0.08, "r²SCAN+rVV10": -0.04, "rev-vdW-DF2": -0.03}, {"member": "F_S in MoSSe", "note": "HSE06's gap is 2.10 eV.", "HSE06": 1.06, "screened hybrid": 1.11, "r²SCAN+rVV10": 1.05, "rev-vdW-DF2": 1.05}, {"member": "F_Se in MoSSe", "note": "HSE06's gap is 2.10 eV.", "HSE06": 0.99, "screened hybrid": 1.03, "r²SCAN+rVV10": 1.01, "rev-vdW-DF2": 1.02}, {"member": "F_S in WSSe", "note": "HSE06's gap is 2.24 eV.", "HSE06": 1.1, "screened hybrid": 1.1, "r²SCAN+rVV10": 1.04, "rev-vdW-DF2": 0.8}, {"member": "F_Se in WSSe", "note": "HSE06's gap is 2.24 eV.", "HSE06": 0.98, "screened hybrid": 0.99, "r²SCAN+rVV10": 0.93, "rev-vdW-DF2": 0.69}, {"member": "F_Te in WTe₂", "note": "HSE06's gap is 1.53 eV. At the charge -1, r²SCAN+rVV10 has another shape or spin than HSE06, and rev-vdW-DF2 starts from that.", "HSE06": 0.62, "screened hybrid": 0.56, "rev-vdW-DF2": 0.32}, {"member": "F_S in PdS₂", "note": "HSE06's gap is 2.19 eV.", "HSE06": 0.69, "screened hybrid": 0.69, "r²SCAN+rVV10": 0.57, "rev-vdW-DF2": 0.48}, {"member": "F_Cl in ZrNCl", "note": "No such level was found in or near the gap."}, {"member": "F_N in ZrNCl", "note": "No such level was found in or near the gap."}, {"member": "F_S in TiS₃", "note": "HSE06's gap is 1.09 eV. The defect overlaps its images, so this value depends on the cell's size. In r²SCAN+rVV10 it moves by -0.21 eV from Γ to the zone's boundary. In r²SCAN+rVV10, rev-vdW-DF2 and r²SCAN+rVV10 with spin–orbit coupling a carrier spreads over the cell, unlike in HSE06. At the charge 0, r²SCAN+rVV10 has another shape or spin than HSE06, and rev-vdW-DF2 starts from that. In HSE06 the charge 0 is never the lowest (negative U).", "HSE06": -0.1, "screened hybrid": -0.22, "r²SCAN+rVV10": 0.03, "rev-vdW-DF2": 0.13}, {"member": "F_S(inner) in TiS₃", "note": "No such level was found in or near the gap."}, {"member": "F_Cl in BiOCl", "note": "HSE06's gap is 3.77 eV. In HSE06 and the screened hybrid the perfect sheet's own level for trapped electrons is deeper than this one or within 0.2 eV of it, so in this step the defect holds them little better, if at all. At the charge -1 the carrier is lower when spread over the cell in HSE06, where a higher state that holds it is counted. In HSE06 the charge -1 is never the lowest (negative U).", "HSE06": 2.27, "screened hybrid": 2.28}, {"member": "F_O in BiOCl", "note": "HSE06's gap is 3.77 eV. A carrier spreads over the cell at one of the two charges, so this value depends on the cell's size. In r²SCAN+rVV10 it moves by -0.58 eV from Γ to the zone's boundary. In the screened hybrid the charge 0 is never the lowest (negative U).", "HSE06": 1.83, "screened hybrid": 1.86, "r²SCAN+rVV10": 1.95, "rev-vdW-DF2": 2.1}]}]}